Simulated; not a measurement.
{"reaction": "SiHMe(OEt)2 → SiHMe(OEt) + OEt", "what": "Loss of OEt from diethoxy(methyl)silane (DEMS) as a radical, in the gas", "ligands": {"Me": "methyl", "OEt": "ethoxo"}, "about": "Each species is calculated as one uncharged molecule in vacuum, in its lowest form found, whatever its form in a real solid, liquid or vapour. Molecules are chosen to fill series, and some have never been made.", "method": {"program": "The DFT code, in Gaussian basis sets, with all electrons and scalar relativity (X2C).", "structures": "Shapes, conformers and spins were searched with the learned potential OrbMol-v2. The lowest few of each spin were then relaxed in PBE0-D3(BJ), which also gave the harmonic vibrations. That used x2c-TZVPPall on C and H, and the energies' basis on other atoms.", "energies": "Single points on those structures, each with a search for lower electronic states, in x2c-TZVPPall (quadruple zeta from K on) with added diffuse functions, and with no counterpoise correction. Open shells are unrestricted, and so is a singlet where that lowers it. Each species has the spin that is lowest in ωB97M-V, which is the main method. ωB97M(2) is a double hybrid.", "CCSD(T)": "On restricted Hartree–Fock orbitals, in x2c-TZVPPall, plus MP2's change on going to x2c-QZVPPall with added diffuse functions. Hf to Hg instead have cc-pwCVTZ-PP and cc-pwCVQZ-PP, with core potentials. The valence is correlated, with any shells just under it, and the rest is frozen. It isn't extrapolated to a complete basis.", "thermal_terms": "An ideal gas at 1 bar, of rigid rotors with PBE0-D3(BJ)'s unscaled harmonic vibrations. The entropy of modes under about 100 cm⁻¹ is damped by Grimme's formula. Only one conformer counts, so entropies and free energies of floppy molecules are rough. All the methods share these terms, and the spin–orbit shift.", "charges_and_bond_orders": "Intrinsic charges and spin populations come from the DFT code's own form of intrinsic atomic orbitals, and bond orders are Wiberg–Mayer indices in similar orbitals.", "spin_orbit_coupling": "Only degenerate radicals' first-order lowering is counted, from their PBE0 orbitals, or for a free atom from the DFT code's built-in PBE atom."}, "check_against_measurements": "This reaction counts as unchecked, as the check had too few cases like it. On 36 measured main-group bond enthalpies (nearly all to H, halogens or alkyls, and none of them to Ga or In), ωB97M-V is off by a mean of 10 kJ/mol (3.1%), and passes the marks that were set beforehand.", "check_of_the_search": "Of 139 random reactions that were searched again, with 2.5 times the effort and other random starts, 0 of 263 species and 2 of 32 saddles came out over 4 kJ/mol lower. The largest fall in a barrier was 41 kJ/mol (13%). The reaction enthalpies moved by a mean of 0.1 kJ/mol (0.04%). That leaves out 1 whose repeat hadn't ended.", "products_less_reactants": {"enthalpy_at_298_K_kJ_per_mol": {"ωB97M-V": 498.2, "PBE0-D3(BJ)": 466.0, "r²SCAN-D4": 461.4, "ωB97M(2)": 501.1, "CCSD(T)": 504.7}, "agreement": "The 5 values agree on its sign. They span 43 kJ/mol, or 9% of ωB97M-V's.", "its_parts_kJ_per_mol": {"ωB97M-V electronic energy": 517.2, "spin–orbit shift": 0.0, "PBE0-D3(BJ) zero-point energy": -22.6, "heating to 298 K": 3.6}, "PBE0-D3(BJ)_entropy_at_298_K_J_per_mol_K": 200, "ωB97M-V_Gibbs_energy_at_1_bar_kJ_per_mol": {"298 K": 439, "500 K": 397, "700 K": 355}, "D3(BJ)_dispersion's_part_of_PBE0's_value_kJ_per_mol": 12.3}, "the_broken_bond_in_PBE0-D3(BJ)": {"ligand": "OEt", "distances_Å": {"Si–O": 1.643}, "bond_order": 0.77, "relaxed_force_constant_N_per_m": 458, "ligand's_intrinsic_charge_e": -0.46, "ligand's_Bader_charge_e": -0.83, "electronic_energy_to_part_the_unrelaxed_fragments_kJ_per_mol": 499, "their_relaxation_afterwards_kJ_per_mol": {"the rest": -5, "the ligand": -10}}, "ceilings_on_the_rate": {"method": "A rough ceiling, as no path was searched: the equilibrium constant, times the rate at which the two products would rejoin if every collision of hard spheres 5 Å across did so, and at most kT/h. A barrier to rejoining, a change of spin or the need to line up makes the real rate lower, perhaps by powers of ten. It's the forward rate alone, in the high-pressure limit, so a small molecule at a reactor's pressure can be far slower, and a surface far faster. The rates aren't checked against measurements, and an error of 10 kJ/mol changes one 8-fold at 300 °C. The methods share their entropies, whose error can be tenfold too, and isn't in the spread.", "200 °C": {"log10_of_the_rate_per_s": {"ωB97M-V": -34.6, "PBE0-D3(BJ)": -31.0, "r²SCAN-D4": -30.5, "ωB97M(2)": -34.9, "CCSD(T)": -35.3}, "spread_across_methods_in_powers_of_ten": 4.8, "in_ωB97M-V": {"set_by": "the products' parting", "ΔH_kJ_per_mol": 498, "log10_of_the_prefactor_of_exp(−ΔH/RT)_per_s": 20.4}}, "300 °C": {"log10_of_the_rate_per_s": {"ωB97M-V": -24.9, "PBE0-D3(BJ)": -22.0, "r²SCAN-D4": -21.6, "ωB97M(2)": -25.2, "CCSD(T)": -25.5}, "spread_across_methods_in_powers_of_ten": 3.9, "in_ωB97M-V": {"set_by": "the products' parting", "ΔH_kJ_per_mol": 498, "log10_of_the_prefactor_of_exp(−ΔH/RT)_per_s": 20.4}}, "400 °C": {"log10_of_the_rate_per_s": {"ωB97M-V": -18.2, "PBE0-D3(BJ)": -15.7, "r²SCAN-D4": -15.3, "ωB97M(2)": -18.4, "CCSD(T)": -18.7}, "spread_across_methods_in_powers_of_ten": 3.4, "in_ωB97M-V": {"set_by": "the products' parting", "ΔH_kJ_per_mol": 497, "log10_of_the_prefactor_of_exp(−ΔH/RT)_per_s": 20.4}}}, "species": [{"species": "SiHMe(OEt)2", "name": "diethoxy(methyl)silane (DEMS)", "formula": "C5H14O2Si", "spin": "singlet", "starts_relaxed": {"by the learned potential": 32, "by DFT, until clearly higher": 3}, "in_PBE0-D3(BJ)": {"bonds_to_the_centre": [{"ligand": "H", "count": 1, "distances_Å": {"Si–H": 1.483}, "bond_order": 0.88, "relaxed_force_constant_N_per_m": 283, "ligand's_intrinsic_charge_e": -0.18}, {"ligand": "Me", "count": 1, "distances_Å": {"Si–C": 1.854}, "bond_order": 0.87, "relaxed_force_constant_N_per_m": 303, "ligand's_intrinsic_charge_e": -0.3}, {"ligand": "OEt", "count": 2, "distances_Å": {"Si–O": 1.643}, "bond_order": 0.77, "relaxed_force_constant_N_per_m": 458, "ligand's_intrinsic_charge_e": -0.46}], "angles_degrees": {"C–Si–H": [113], "C–Si–O": [106, 113], "H–Si–O": [103, 110], "O–Si–O": [112]}, "centre's_charge_e": {"intrinsic": 1.4, "Bader": 3.04}, "dipole_moment_D": 1.0, "highest_filled_level_eV": -7.96, "orbital_gap_eV": 7.8, "zero_point_energy_kJ_per_mol": 493.8, "entropy_at_298_K_J_per_mol_K": 449, "strongest_harmonic_infrared_bands_[cm⁻¹,km/mol]": [[887, 146], [898, 170], [1147, 297], [1159, 141], [2222, 143]], "atoms_Å": "Si 0.000 0.000 0.000; H 0.789 1.248 0.144; C -1.074 -0.366 1.466; H -1.750 0.471 1.650; H -1.687 -1.254 1.299; H -0.472 -0.524 2.362; C -1.792 0.534 -3.500; C -0.605 0.524 -2.570; O -1.027 0.142 -1.274; H -2.551 1.233 -3.147; H -1.486 0.833 -4.505; H -2.243 -0.458 -3.557; H -0.143 1.518 -2.530; H 0.157 -0.174 -2.935; C 0.502 -3.017 -1.652; C 0.914 -2.543 -0.276; O 1.145 -1.149 -0.242; H 0.388 -4.103 -1.660; H 1.259 -2.746 -2.390; H -0.448 -2.570 -1.950; H 1.846 -3.027 0.027; H 0.153 -2.823 0.463"}}, {"species": "SiHMe(OEt)", "name": "ethoxohydrido(methyl)silicon", "formula": "C3H9OSi", "spin": "doublet", "⟨S²⟩_in_ωB97M-V": 0.751, "starts_relaxed": {"by the learned potential": 32, "by DFT, until clearly higher": 3}, "in_PBE0-D3(BJ)": {"bonds_to_the_centre": [{"ligand": "H", "count": 1, "distances_Å": {"Si–H": 1.502}, "bond_order": 0.91, "relaxed_force_constant_N_per_m": 253, "ligand's_intrinsic_charge_e": -0.16}, {"ligand": "Me", "count": 1, "distances_Å": {"Si–C": 1.865}, "bond_order": 0.94, "relaxed_force_constant_N_per_m": 282, "ligand's_intrinsic_charge_e": -0.27}, {"ligand": "OEt", "count": 1, "distances_Å": {"Si–O": 1.649}, "bond_order": 0.86, "relaxed_force_constant_N_per_m": 449, "ligand's_intrinsic_charge_e": -0.43}], "angles_degrees": {"C–Si–H": [112], "C–Si–O": [107], "H–Si–O": [109]}, "centre's_charge_e": {"intrinsic": 0.85, "Bader": 2.16}, "centre's_intrinsic_spin_population": 0.82, "dipole_moment_D": 0.5, "highest_filled_level_eV": -5.42, "orbital_gap_eV": 3.71, "zero_point_energy_kJ_per_mol": 302.1, "entropy_at_298_K_J_per_mol_K": 370, "strongest_harmonic_infrared_bands_[cm⁻¹,km/mol]": [[755, 77], [820, 77], [872, 70], [1146, 282], [2105, 149]], "atoms_Å": "Si 0.000 0.000 0.000; H -1.476 0.127 -0.252; C 0.355 -1.011 1.527; H 1.430 -1.109 1.687; H -0.070 -2.011 1.425; H -0.083 -0.533 2.407; C 0.702 3.888 0.165; C 0.365 2.617 -0.573; O 0.620 1.505 0.265; H 0.086 3.987 1.060; H 1.750 3.886 0.469; H 0.527 4.755 -0.474; H 0.971 2.532 -1.483; H -0.688 2.622 -0.881"}}, {"species": "OEt", "name": "ethoxyl radical", "formula": "C2H5O", "smiles": "CC[O]", "spin": "doublet", "⟨S²⟩_in_ωB97M-V": 0.754}], "run_times": ["search over shapes, conformers and spins, with the learned potential OrbMol-v2, 3 runs (8 to 22 atoms): 22 to 78 s each on 4 vCPUs (AMD EPYC).", "PBE0-D3(BJ) relaxations and vibrations, in the DFT code (22 atoms): 119 s on 8 vCPUs (AMD EPYC).", "single points in four functionals, with PBE0's charges and bond orders, in the DFT code (22 atoms): 76 s on 8 vCPUs (AMD EPYC).", "PBE0-D3(BJ) relaxations and vibrations, in the DFT code, 2 runs (8 to 14 atoms): 45 to 127 s each on 4 vCPUs (AMD EPYC).", "single points in four functionals, with PBE0's charges and bond orders, in the DFT code, 2 runs (8 to 14 atoms): 31 to 52 s each on 4 vCPUs (AMD EPYC).", "CCSD(T) in a triple-zeta basis, and MP2 in a quadruple-zeta one, in the DFT code (22 atoms): 186 s on 32 vCPUs (AMD EPYC).", "CCSD(T) in a triple-zeta basis, and MP2 in a quadruple-zeta one, in the DFT code (14 atoms): 143 s on 16 vCPUs (AMD EPYC).", "CCSD(T) in a triple-zeta basis, and MP2 in a quadruple-zeta one, in the DFT code (8 atoms): 27 s on 8 vCPUs (AMD EPYC).", "PBE0-D3(BJ) single points of the two unrelaxed fragments, in the DFT code (8 atoms): 11 s on 4 vCPUs (AMD EPYC)."]}